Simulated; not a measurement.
{"formula": "AgPbBiCl6", "space_group": "P-31c", "property": "effective masses", "method": {"name": "r²SCAN+rVV10 without spin–orbit coupling or phonons, as the bare bands' conductivity masses, averaged over each edge's carriers at 300 K", "program": "The DFT code and BoltzTraP2 26.3.1", "known_error": "Without spin–orbit coupling, masses in compounds of Tl, Pb, Bi, Po or At can be far off, and in our tests on two lead chalcogenides were about four times the measured ones or more."}, "notes": ["A carrier's mass is the harmonic mean over directions.", "The distance to the next band is the least at one k-point, among the states within 0.1 eV of the edge.", "Spin–orbit coupling on its heavy atoms can change the masses markedly.", "Coordinates of k are in the reciprocal axes of the conventional cell.", "The remaining notes are on the crystal's structure and ground state.", "r²SCAN+rVV10 puts Cu's and Ag's filled d levels too high, so such a compound's gap is typically 1 to 2 eV too narrow, and can close.", "With spin–orbit coupling a gap in r²SCAN+rVV10 is usually too narrow, so it needn't be nearer the real one than the gap without."], "caution": "Some of these results are doubtful; see the notes after them.", "values": {"electron_mass_mₑ": 0.95, "electron_masses_by_direction_mₑ": {"in the ab plane": 1.3, "along c": 0.63}, "electron_density_of_states_mass_mₑ": 3.4, "effective_density_of_conduction_states_at_300_K_per_cm3": 1.6e+20, "conduction_bottom_at": "Γ", "distance_to_the_next_conduction_band_eV": 0.0, "hole_mass_mₑ": 2.1, "hole_masses_by_direction_mₑ": {"in the ab plane": 2.1, "along c": 2.2}, "hole_density_of_states_mass_mₑ": 2.9, "effective_density_of_valence_states_at_300_K_per_cm3": 1.3e+20, "valence_top_at": "near k = (0.33, 0.33, 0.42)", "distance_to_the_next_valence_band_eV": 0.04}, "structure": {"cell": {"a": 6.9, "c": 12.506}, "sites": [["Ag", "2c", "1/3", "2/3", 0.25], ["Pb", "2b", 0, 0, 0], ["Bi", "2d", "2/3", "1/3", 0.25], ["Cl", "12i", 0.0011, 0.3504, 0.6268]], "relaxed_in": "r²SCAN+rVV10", "starting_structure": "a calculated one from the Alexandria database"}, "ground_state": {"method": "r²SCAN+rVV10", "program": "dft", "energy_above_hull_meV_per_atom": 32, "magnetic_order": "none"}, "notes_on_the_results": {"notes": ["Two bands meet at the conduction bottom, to within 5 meV.", "HSE06 puts the valence top at Γ, so the holes' masses may differ from these."]}, "run_times": {"this_property": ["r²SCAN+rVV10 single point with band energies, 6 runs (18 atoms, 32 k-points): from 11 s (bands at 24 k-points) to 46 s (bands at 320 k-points) on 16 vCPUs, summing to 2.6 min.", "r²SCAN+rVV10 single point with band energies (18 atoms, 32 k-points, bands at 2 k-points): 7 s on 4 vCPUs (AMD EPYC).", "BoltzTraP2, band interpolation and Boltzmann transport (18 atoms, 11 bands, 501 irreducible k-points): 20 s on 4 vCPUs (Intel Xeon).", "Together these used 43 vCPU-minutes."]}}